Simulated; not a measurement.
{"formula": "Ca3Th2UN6", "space_group": "C2/m", "property": "relaxed structure and formation energy", "method": {"name": "r²SCAN", "program": "dft", "known_error": "On compounds of Pa to Cm in our tests, with or without rVV10, it missed over 50 measured formation enthalpies by 0.07 to 0.08 eV per atom and 147 volumes by 2.2% on average. Its competing phases and elements may have used any of our builds. Put on one zero, their energies agreed within 0.13 meV per atom in nine of ten, but about one magnetic run in fifty ended in another state."}, "notes": ["A learned potential took the relaxation's first steps, and DFT finished it. No distortion of lower symmetry was looked for, except any that an order of spins or orbitals brings, so the crystal may be unstable against one.", "The values with spin–orbit coupling rest on a further run, with no atom moved and the spins started along c. All the others leave it out. With Pa to Cm we haven't tested the coupling's effect on the formation energy against measurement, and it can differ much between functionals and between programs.", "The hull is built from a list of measured and predicted phases of these elements, in the same method. Most of those were relaxed by a learned potential and then loosely by DFT, which in a few left the potential's cell as it was.", "In our tests the cohesive energies of Th to Cm missed by up to 1 eV per atom.", "The states at the Fermi level are averaged over about 0.1 eV.", "A label such as Ca1 counts that element's sites, in the structure's order.", "The formation energy is relative to fcc Ca, fcc Th, α-U and N₂ molecules.", "Our list of phases has no other structure of this formula, so none was compared.", "A partly filled 5f shell has several states in r²SCAN, and a calculation can end in one that is up to 0.1 eV per atom above the lowest, with another gap and another ranking of the magnetic orders. In our tests, r²SCAN's volumes for metals with moments on uranium ran from 4% too small to 7% too large. In our tests against measurement, r²SCAN bound U₂N₃ too strongly, by 0.12 to 0.15 eV per atom, though it had UN's formation energy right.", "The moments on uranium are the spins alone, without the orbital moment, which opposes the spin and is usually as large or larger. The real moments on uranium, and their order, may be quite different, and in many such metals they vanish.", "Thorium and uranium have no stable isotopes, so this crystal is radioactive.", "r²SCAN can give a metal moments that are too large, or that the real one lacks, and can choose the wrong order."], "values": {"formation_energy_eV_per_atom": -1.591, "energy_above_hull_meV_per_atom": 37, "cohesive_energy_eV_per_atom": 5.95, "band_gap_eV": 0.0, "states_at_fermi_level_per_eV_per_atom": 0.33, "unenhanced_sommerfeld_coefficient_mJ_per_K2_per_mol_of_atoms": 0.78, "density_g_per_cm3": 7.79, "volume_Å3_per_atom": 16.1, "magnetic_order": "antiferromagnetic", "kind_of_order_is_decided_in_this_method": true, "net_moment_μB_per_formula_unit": 0.0, "formation_energy_with_spin_orbit_eV_per_atom": -1.605, "band_gap_with_spin_orbit_eV": 0.0, "states_at_fermi_level_with_spin_orbit_per_eV_per_atom": 0.36, "dimensions_of_bonding": 3, "is_polar": false, "nearest_neighbours_Å": {"U–N": 2.32, "Th–N": 2.48, "Ca–N": 2.56}, "neighbours": {"Ca1": "6 N (4 at 2.58 and 2 at 2.73 Å) [CaN₆ octahedron, angles 82 to 98°]", "Ca2": "6 N (2 at 2.56, 2 at 2.57 and 2 at 2.76 Å) [CaN₆ octahedron, angles 83 to 96°]", "Th": "6 N (2 at 2.48 and 4 at 2.49 Å), 6 Ca (4 at 3.54 and 2 at 3.56 Å), 3 Th (2 at 3.60 and 1 at 3.61 Å) and 3 U at 3.60 Å [ThN₆ octahedron, angles 80 to 97°]", "U": "6 N (2 at 2.32 and 4 at 2.33 Å), 6 Ca (4 at 3.52 and 2 at 3.54 Å) and 6 Th at 3.60 Å [UN₆ octahedron, angles 87 to 93°]", "N1": "1 U at 2.32 Å, 2 Th at 2.48 Å and 3 Ca (2 at 2.56 and 1 at 2.73 Å)", "N2": "1 U at 2.33 Å, 2 Th at 2.49 Å and 3 Ca (1 at 2.57, 1 at 2.58 and 1 at 2.76 Å)"}, "shortest_distances_of_other_pairs_Å": {"Ca–Ca": 3.51}, "lowest_mixture_of_other_formulas": [{"formula": "Ca2UN3", "space_group": "Fddd", "share_of_atoms": 0.5, "formation_energy_eV_per_atom": -1.584, "structure_is_by_analogy": true}, {"formula": "CaThN2", "space_group": "I4_1/amd", "share_of_atoms": 0.333, "formation_energy_eV_per_atom": -1.642, "structure_is_from": "OQMD"}, {"formula": "ThN", "space_group": "Fm-3m", "share_of_atoms": 0.167, "formation_energy_eV_per_atom": -1.728, "structure_is_from": "the Materials Project"}], "energy_above_that_mixture_meV_per_atom": 37}, "structure": {"cell": {"a": 6.236, "b": 10.816, "c": 6.092, "beta": 109.92}, "sites": [["Ca", "2a", 0, 0, 0], ["Ca", "4g", 0, 0.3377, 0], ["Th", "4h", 0, 0.167, 0.5], ["U", "2d", 0, 0.5, 0.5], ["N", "4i", 0.2593, 0, 0.7175], ["N", "8j", 0.2304, 0.3433, 0.7213]], "relaxed_in": "r²SCAN", "before_relaxation": {"source": "a calculated one from the Alexandria database", "space_group": "C2/m", "cell": {"a": 6.248, "b": 10.837, "c": 6.114, "beta": 109.89}, "sites": [["Ca", "2a", 0, 0, 0], ["Ca", "4g", 0, 0.3383, 0], ["Th", "4h", 0, 0.1671, 0.5], ["U", "2d", 0, 0.5, 0.5], ["N", "4i", 0.2605, 0, 0.7153], ["N", "8j", 0.2285, 0.3445, 0.7193]]}}, "notes_on_the_results": {"notes": ["Through its 6 N, each Ca shares edges with 6 Ca, 4 Th and 2 U, and corners with 4 Th and 2 U. Through its 6 N, Th shares edges with 6 Ca, 3 Th and 3 U, and corners with 6 Ca. Through its 6 N, U shares edges with 6 Ca and 6 Th, and corners with 6 Ca.", "Its Fermi level lies about 0.5 eV above a gap of about 0.6 eV, with 2 electrons between them for every 24 atoms. DFT can miss strong correlation in the 5f bands of uranium, so the real states at the Fermi level may be quite different."]}, "run_times": {"relaxation_and_ground_state": ["The learned potential PET-OMat, first guess at the structure, which DFT may not use (12 atoms): 11 s on 4 vCPUs (AMD EPYC).", "r²SCAN single point, 2 runs (12 atoms): 10 s (192 k-points, light settings) and 11 s (60 k-points, spin-polarised) on 4 vCPUs (AMD EPYC).", "r²SCAN single point, 10 runs (spin-polarised): from 12 s (12 atoms, 192 k-points, light settings) to 89 s (24 atoms, 256 k-points) on 16 vCPUs, summing to 5.9 min.", "r²SCAN relaxation, 2 runs (spin-polarised): 4.2 min (12 atoms, 6×6×6 k-mesh, 8 steps) and 8.0 min (24 atoms, 108 k-points, 6 steps) on 16 vCPUs (Intel Xeon).", "r²SCAN single point with band energies (24 atoms, 256 k-points, bands at 346 k-points, spin-polarised): 1.7 min on 16 vCPUs (AMD EPYC).", "r²SCAN single point with density of states (24 atoms, 60 k-points, 480-point k-mesh for the density of states, spin-polarised): 93 s on 16 vCPUs (Intel Xeon).", "r²SCAN+SOC single point with density of states (24 atoms, 60 k-points, 480-point k-mesh for the density of states): 5.3 min on 16 vCPUs (Intel Xeon).", "Together these used 7.1 vCPU-hours."]}}